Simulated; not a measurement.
{"formula": "Mg3CdTe4", "space_group": "P-43m", "property": "a dopant's or impurity's charge states, levels and formation energy", "of": {"defect": "interstitial H"}, "series": ["Guests between the atoms in Mg3CdTe4 (P-43m)", "H between the atoms in different crystals"], "results": {"r²SCAN+rVV10": {"method": {"name": "r²SCAN+rVV10 supercell at one k-point, searched from several starting structures in PBEsol, corrected for its size, and set against HSE06's band edges, with the energies of the states that are stable or nearly so from a larger supercell of 96 atoms", "program": "VASP 6.6.1 for the supercells and the alignment of the band edges, and our DFT code for the host's permittivities, gap in HSE06 and competing phases, with our own scripts for the search, the relaxations and the size correction", "known_error": "As it's run here, 10 levels of interstitial hydrogen were 0.07 eV from measured ones on average, or 25% of their mean depth, and mostly too deep. The tests of the method as it's run here weren't blind: the calculation, and our rules for which values count, were refined after results on those cases had been seen, though nothing was fitted to them. With earlier builds and no larger supercell, a blind test passed our mark on hydrogen in eight semiconductors, whose depths were 0.07 eV from measured ones on average (17% of the mean depth). Formation energies were checked only for 8 interstitial 3d metals in Si, and were 0.43 eV (16%) from measured ones on average, and mostly too low.", "formation_energies": "They are VASP's, all lowered by 0.01 eV, which is our DFT code's difference from it on single points at a charge of +1, each with its own elements. That is because VASP's PAW files here are lighter."}, "values": {"host_band_gap_in_HSE06_eV": 2.75, "stable_charges": [1, -1], "transition_levels": [{"charges": "+1/-1", "above_valence_band_eV": 1.39, "below_conduction_band_eV": 1.36}], "formation_energy_with_fermi_level_at_valence_band_top_eV": {"+1": 0.64, "-1": 3.42}, "formation_energy_with_fermi_level_in_mid_gap_eV": 2.01, "growth_for_these_energies": {"favours_the_defect": "most", "chemical_potentials_from_elements_at_0_K_eV": {"H": -0.71}, "in_equilibrium_with": ["H₂ gas at 1000 K and 1 bar"]}}, "bader_charges": {"method": "Bader's partition of r²SCAN+rVV10's density in our DFT code, on VASP's structures and spins, in units of e. They are usually much smaller than formal charges.", "by_the_cell's_charge": {"+1": {"guest": -0.22, "nearest_neighbours": [{"element": "Te", "count": 1, "mean_charge": -0.64, "in_the_perfect_crystal": -1.36}]}, "−1": {"guest": -0.87, "nearest_neighbours": [{"element": "Mg", "count": 3, "mean_charge": 1.63, "in_the_perfect_crystal": 1.6}]}}}, "second_code": {"method": "Our DFT code repeated the stable states in r²SCAN+rVV10 as single points on VASP's structures and spins, with its own PAW files and its own energies of the elements. It then searched each for a lower electronic state, with the spin free and the atoms held. The structures, the band edges, any change in a larger supercell and any hydrogen-like estimate are taken from the first calculation, so those aren't checked.", "levels_above_valence_band": {"(+1/−1)": {"VASP_eV": 1.39, "dft_eV": 1.4, "difference_as_percent_of_the_gap": 0.4}}, "formation_energy_from_the_elements_in_mid_gap": {"VASP_eV": 1.31, "dft_eV": 1.3, "difference_as_percent": -0.5}, "search_by_charge": {"+1": "It found no state more than 0.05 eV lower.", "−1": "It found no state more than 0.05 eV lower."}}, "g0w0": {"method": "Our DFT code ran G₀W₀ from r²SCAN, without spin–orbit coupling, on the host's own cell, with a k-mesh of 3×3×3, and on the defect's closed shells, with the supercell's 48 sites and one k-point. A closed shell's quasiparticle gives the level with the atoms held, and our own code corrects that for the cell's size, taking its charge as a point. VASP's energy of the relaxation that follows is added where an electron leaves, and subtracted where one arrives. A level that takes several electrons at once is the mean of its steps. These levels weren't converged in the cell's size or checked against measurements, and a d or f level can depend strongly on the functional from which G₀W₀ starts.", "host's_gap_eV": 3.29, "levels": {"(+1/−1)": {"r²SCAN+rVV10's_level_as_percent_of_HSE06's_gap": 51, "G₀W₀'s_level_above_its_valence_band_eV": 1.62, "as_percent_of_its_gap": 49, "steps": [{"from_charge": 1, "to_charge": 0, "G₀W₀'s_level_with_the_atoms_held_eV": 3.19, "r²SCAN+rVV10's_relaxation_energy_in_the_first_supercell_eV": 0.81}, {"from_charge": -1, "to_charge": 0, "G₀W₀'s_level_with_the_atoms_held_eV": 0.27, "r²SCAN+rVV10's_relaxation_energy_in_the_first_supercell_eV": 0.57, "change_in_a_larger_supercell_eV": 0.03}]}}}}, "HSE06": {"method": {"name": "HSE06 supercell at one k-point, with the atoms relaxed from where r²SCAN+rVV10 left them after a search in PBEsol, and corrected for its size, with r²SCAN+rVV10's changes of energy in a larger supercell of 96 atoms", "program": "Our DFT code, after the semilocal runs in VASP 6.6.1, with our own scripts for the search, the relaxations and the size correction", "known_error": "As it's run here, 10 levels of interstitial hydrogen were 0.06 eV from measured ones on average, or 23% of their mean depth. The tests of the method as it's run here weren't blind: the calculation, and our rules for which values count, were refined after results on those cases had been seen, though nothing was fitted to them. With an earlier build of VASP, no larger supercell and the atoms held, a blind test passed our mark on hydrogen in eight semiconductors, whose depths were 0.09 eV from measured ones on average (20% of the mean depth)."}, "values": {"host_band_gap_eV": 2.75, "stable_charges": [1, -1], "transition_levels": [{"charges": "+1/-1", "above_valence_band_eV": 1.44, "below_conduction_band_eV": 1.31}]}, "second_code": {"method": "For a random sample, VASP repeated this study in HSE06 with its own PAW files, from the same structures of r²SCAN's, which it relaxed. It shares the host's gap, the step from the supercell's k-point to the valence-band top, the permittivity and r²SCAN's changes in a larger supercell. It tried only the spins that r²SCAN had, and made no search for a lower state.", "levels_above_valence_band": {"(+1/−1)": {"dft_eV": 1.44, "VASP_eV": 1.47, "difference_as_percent_of_the_gap": 0.8}}, "formation_energy_from_the_elements_in_mid_gap": {"dft_eV": 1.32, "VASP_eV": 1.29, "difference_as_percent": -1.8}}}, "DD-RSH-CAM": {"method": {"name": "DD-RSH-CAM supercell at one k-point, with the atoms relaxed from where r²SCAN+rVV10 left them after a search in PBEsol, and corrected for its size, with r²SCAN+rVV10's changes of energy in a larger supercell of 96 atoms", "program": "Our DFT code, after the semilocal runs in VASP 6.6.1, with our own scripts for the search, the relaxations and the size correction", "known_error": "As it's run here, 10 levels of interstitial hydrogen were 0.18 eV from measured ones on average, or 67% of their mean depth, and mostly too deep. We count that as a miss. The tests of the method as it's run here weren't blind: the calculation, and our rules for which values count, were refined after results on those cases had been seen, though nothing was fitted to them. With an earlier build of VASP, no larger supercell and the atoms held, a blind test passed our mark on hydrogen in eight semiconductors, whose depths were 0.13 eV from measured ones on average (29% of the mean depth)."}, "values": {"host_band_gap_eV": 3.35, "stable_charges": [1, -1], "transition_levels": [{"charges": "+1/-1", "above_valence_band_eV": 1.76, "below_conduction_band_eV": 1.59}]}, "second_code": {"method": "For a random sample, VASP repeated this study in DD-RSH-CAM with its own PAW files, from the same structures of r²SCAN's, which it relaxed. It shares the host's gap, the step from the supercell's k-point to the valence-band top, the permittivity and r²SCAN's changes in a larger supercell. It tried only the spins that r²SCAN had, and made no search for a lower state.", "levels_above_valence_band": {"(+1/−1)": {"dft_eV": 1.76, "VASP_eV": 1.77, "difference_as_percent_of_the_gap": 0.2}}}}}, "agreement": "The functionals r²SCAN+rVV10, HSE06 and DD-RSH-CAM agree that this defect can turn positive (a donor level) or negative (an acceptor level), and that it is stable at a charge of +1 and −1. A level counts here however deep it is, and needn't dope the crystal. The one level that can be compared is (+1/−1): r²SCAN+rVV10, HSE06 and DD-RSH-CAM put it 51%, 52% and 53% of the way up their gaps, and differ by 2% of the gap. These results aren't independent: the hybrids start from r²SCAN+rVV10's structures and spins, or from each other's, and try no other charge, and r²SCAN+rVV10 takes HSE06's band edges.", "formation_energy_from_the_elements_in_mid_gap": {"about": "The guest comes from its element at 0 K, and any atom that it replaces returns to its own, so no compound limits their chemical potentials. The Fermi level is in the middle of HSE06's gap, and each method has its own lowest charge there. The elements have r²SCAN's structures and magnetic orders in each method, but for weak moments and moves worth under 0.05 eV, and any change that r²SCAN found in a larger supercell is added in each. Unless it's noted otherwise, the r²SCAN and rev-vdW-DF2 values are VASP's, shifted by our DFT code's difference from it on single points in r²SCAN. The HSE06 value comes from the same code and supercells as its levels, with no dispersion forces. The rev-vdW-DF2 value comes from single points in VASP on r²SCAN's structures and spins, at each charge within 0.5 eV of the lowest in r²SCAN. HSE06's and rev-vdW-DF2's formation energies haven't been checked against measurements. The charge in mid-gap is +1 in r²SCAN+rVV10, +1 in HSE06, −1 in rev-vdW-DF2.", "r²SCAN+rVV10": {"program": "VASP, shifted towards our DFT code", "charge": 1, "energy_eV": 1.3}, "HSE06": {"program": "our DFT code", "charge": 1, "energy_eV": 1.32, "by_charge_with_fermi_level_at_valence_band_top_eV": {"+1": -0.06, "−1": 2.83}}, "rev-vdW-DF2": {"program": "VASP, shifted towards our DFT code", "charge": -1, "energy_eV": 1.24}, "agreement": {"on_the_sign": "they agree", "spread_eV": 0.08, "spread_as_percent_of_the_mean_size": 6}}, "explaining_quantities": {"about": "These are for the first supercell, and the charges that came out stable, except those whose energy is only an estimate. Each functional relaxes from the last one's structure, and stops once it's predicted to gain under 8 meV more (16 in r²SCAN, after its first step), so distances may be a few hundredths of an Å off its own minimum, or still the last one's. One k-point can split bonds that should be equal, by as much as 6% for a soft centre in a narrow gap, and so a splitting of that size doesn't show a real distortion. A guest's move off its site may be false too. Orbitals are Kohn–Sham ones at the supercell's one k-point, which misses the band edges, and count from that functional's own valence-band top with no correction for the cell's charge, so they aren't transition levels. The nearest atoms needn't all be bonded.", "host_band_edges_on_r²SCAN+rVV10's_structure_with_the_mean_potentials_aligned": {"r²SCAN+rVV10": {"valence_band_top_eV": 0.0, "conduction_band_bottom_eV": 2.4}, "HSE06": {"valence_band_top_eV": -0.29, "conduction_band_bottom_eV": 2.46}}, "host_static_permittivity_in_r²SCAN_principal_values": [7.9, 7.9, 7.9], "r²SCAN+rVV10": {"moments_and_shares": "within VASP's atomic spheres", "by_charge": {"+1": {"nearest_atoms_Å": {"Te": [1.7, 3.55], "Cd": [2.27], "Mg": [3.56]}, "largest_move_of_a_host_atom_Å": 0.73, "the_cell's_moment_μB": 0, "highest_filled_orbital": {"eV": -0.33, "percent_on_the_guest": 0}, "lowest_empty_orbital": {"eV": 2.41, "percent_on_the_guest": 10}}, "-1": {"no_atom_moved_in_this_functional": true, "nearest_atoms_Å": {"Mg": [2.04, 2.05, 2.05], "Te": [3.24]}, "largest_move_of_a_host_atom_Å": 0.65, "the_cell's_moment_μB": 0, "highest_filled_orbital": {"eV": -0.07, "percent_on_the_guest": 9}, "lowest_empty_orbital": {"eV": 3.17, "percent_on_the_guest": 0}}}}, "HSE06": {"moments_and_shares": "Hirshfeld's and Voronoi's, in our DFT code", "by_charge": {"+1": {"nearest_atoms_Å": {"Te": [1.68], "Cd": [2.34], "Mg": [3.54, 3.56]}, "largest_move_of_a_host_atom_Å": 0.77, "the_cell's_moment_μB": 0, "highest_filled_orbital": {"eV": -0.35, "percent_on_the_guest": 0}, "lowest_empty_orbital": {"eV": 3.0, "percent_on_the_guest": 20}}, "-1": {"nearest_atoms_Å": {"Mg": [2.04, 2.05, 2.05], "Te": [3.22]}, "largest_move_of_a_host_atom_Å": 0.64, "the_cell's_moment_μB": 0, "highest_filled_orbital": {"eV": -0.09, "percent_on_the_guest": 8}, "lowest_empty_orbital": {"eV": 3.63, "percent_on_the_guest": 1}}}}, "DD-RSH-CAM": {"moments_and_shares": "Hirshfeld's and Voronoi's, in our DFT code", "by_charge": {"+1": {"nearest_atoms_Å": {"Te": [1.68], "Cd": [2.37], "Mg": [3.54, 3.55]}, "largest_move_of_a_host_atom_Å": 0.78, "the_cell's_moment_μB": 0, "highest_filled_orbital": {"eV": -0.36, "percent_on_the_guest": 0}, "lowest_empty_orbital": {"eV": 3.59, "percent_on_the_guest": 21}}, "-1": {"nearest_atoms_Å": {"Mg": [2.04, 2.04, 2.05], "Te": [3.22]}, "largest_move_of_a_host_atom_Å": 0.65, "the_cell's_moment_μB": 0, "highest_filled_orbital": {"eV": -0.1, "percent_on_the_guest": 4}, "lowest_empty_orbital": {"eV": 4.26, "percent_on_the_guest": 1}}}}}, "structure": {"host": {"relaxed_in": "r²SCAN+rVV10", "relaxed_by": "our DFT code", "cell": {"a": 6.458}, "sites": [["Mg", "3c", 0, 0.5, 0.5], ["Cd", "1a", 0, 0, 0], ["Te", "4e", 0.2529, 0.2529, 0.2529]], "starting_structure": "an ordered model of a disordered alloy, made by putting other elements into a structure from the Materials Project or the Crystallography Open Database and relaxing it with the learned potential PET-OMat"}, "defect_in_r²SCAN+rVV10": {"supercell_vectors_Å": [[6.458, -6.458, 6.458], [6.458, -6.458, -6.458], [6.458, 12.917, 0.0]], "the_16_nearest_atoms_from_the_guest_by_charge_Å": {"+1": [["Te", -1.03, -1.05, 0.85], ["Cd", 1.23, 1.2, -1.48], ["Te", 2.49, 2.45, 0.63], ["Mg", -2.54, 0.88, 2.33], ["Mg", 0.9, -2.56, 2.33], ["Mg", -2.49, -2.53, -1.14], ["Te", -0.86, 2.47, -2.72], ["Te", 2.5, -0.9, -2.73], ["Te", -0.8, 2.43, 3.79], ["Te", 2.46, -0.83, 3.79], ["Mg", 0.81, 4.05, 2.19], ["Mg", 4.09, 0.77, 2.19], ["Te", -4.0, 2.43, 0.58], ["Te", 2.46, -4.02, 0.58], ["Mg", -2.41, 4.06, -1.01], ["Mg", 4.09, -2.43, -1.01]], "-1": [["Mg", 1.39, 1.06, 1.06], ["Mg", -1.05, -1.39, 1.07], ["Mg", -1.06, 1.06, -1.39], ["Te", -3.22, -0.25, -0.24], ["Te", 0.23, 3.22, -0.23], ["Te", 0.28, -0.27, 3.23], ["Cd", 1.94, -1.92, -1.9], ["Te", 0.26, -0.26, -3.48], ["Te", 0.3, -3.49, -0.21], ["Te", 3.5, -0.26, -0.22], ["Te", -2.89, 2.91, 2.91], ["Mg", -1.37, 1.38, 4.7], ["Mg", -4.69, 1.39, 1.41], ["Mg", -1.37, 4.73, 1.42], ["Te", -2.79, 2.77, -3.32], ["Te", 3.31, 2.81, 2.78]]}}}, "notes": {"on all the methods": ["Charges from +1 to −1 were calculated, in a supercell of 48 atoms whose images lie 11.2 Å apart. There, at one mean-value k-point, away from Γ, VASP relaxed 86 defect structures with PBEsol, and then, with r²SCAN+rVV10, the best at each charge that the defect held. A relaxation stops, often at its first step in the second functional, once it is predicted to gain under 4 meV more in the first or 8 meV in the second (16 after its first step), and that gain is counted. One that runs out of steps may have up to 50 meV left. The size correction (after Kumagai and Oba) uses a static permittivity of 7.9. Of the structures in PBEsol, 64 began from random places, at charges of +1, 0 and −1. An earlier best structure at each such charge was also relaxed further in PBEsol, towards a tolerance of 0.2 meV. Where PBEsol left other forms near the best there, the lowest few were relaxed in r²SCAN+rVV10 too. Last, four in PBEsol began from the best structure of a nearby charge. That stage, with its finds carried to nearby charges, lowered the first supercell's own state by 0.15 eV at +1. Since the first supercell's size can decide between close structures, one more of them, at a charge of +1, was relaxed in r²SCAN+rVV10 in a larger one too. No clearly lower state came of that.", "Only its likeliest places and some random ones were calculated, so a lower one may have been missed.", "Only the nearest neighbours are listed, so longer bonds may be left out.", "Every value leaves out spin–orbit coupling, which in r²SCAN+rVV10 narrows the host's gap by 0.26 eV (11%).", "The host was relaxed with its symmetry kept. On a coarser k-mesh that both codes took, VASP's gap with the supercell's PAW files differs from our DFT code's in HSE06 by −0.081 eV (−3.0%), and in DD-RSH-CAM by −0.085 eV (−2.5%). The conduction-band bottom is set by our DFT code's gap, so depths below it from VASP's cells would change by as much against VASP's own.", "DD-RSH-CAM's share of exact exchange comes from the electronic permittivity in r²SCAN, and wasn't made self-consistent. Fitted to the screening in the random-phase approximation on r²SCAN's bands, its inverse range is 1.11 Å⁻¹.", "The search can still miss a lower structure. In 91 settled defects of a random sample, twelve further random starting structures at each charge that they held lowered the least energy at some Fermi level by over 0.1 eV in 11, in r²SCAN's first supercell. The median of those falls was 0.4 eV (17% of the gap), and the largest 1.9 eV. Counting unstable charges too, 27 of 424 states fell by over 0.1 eV. This record's search had one more round than was tested there, and how often that still misses a structure wasn't measured.", "At a charge of +1, the search's last stage replaced its earlier state, for a gain of under 0.5 eV. That earlier state could still be the lower in a larger supercell or a hybrid.", "To scale any error here, 0.1 eV is 3.6% of this crystal's gap in HSE06. The tests and other runs of ours that the methods' notes cite mostly used earlier builds of the programs."], "on r²SCAN+rVV10": ["Aligned by the mean electrostatic potential, HSE06's valence-band top lies 0.29 eV below r²SCAN+rVV10's, and its conduction-band bottom 0.06 eV above r²SCAN+rVV10's, whose gap is 2.40 eV with the supercell's settings. Unless it is said below, a deep level stays put while those edges move, so its depth changes by that edge's shift.", "With r²SCAN+rVV10, VASP also relaxed the states that are stable or nearly so in a larger supercell, of 96 atoms whose images lie 15.8 Å apart, and corrected them likewise. That changed their energies by −0.01 eV at +1, −0.01 eV at 0, −0.09 eV at 0 with the hole trapped and +0.02 eV at −1. The results include those changes, while the structures are the first cell's. Any other charge takes the change of the nearest one that was repeated without a trapped carrier. Counting from the valence-band top, the first cell alone gave (+1/−1) at 1.38 eV.", "The level (+1/−1) takes more than one electron at once (negative U), and there the charge 0 lies 0.36 eV higher with its hole self-trapped (and its self-interaction taken out).", "At a charge of +1, it has 1 Te at 1.70 Å, and one Cd atom has moved 0.7 Å away from it. At a charge of −1, it has 3 Mg at 2.04 Å.", "The following capture's numbers are only for information, and aren't settled, since one of its two states is never stable. At a charge of 0 the defect can capture an electron from the conduction-band bottom, which frees 1.72 eV. The atoms then move, by 6.7 amu^½ Å in mass-weighted distance, and give 1.28 eV to phonons, so the emission peaks at 0.44 eV. That relaxation includes its change of +0.25 eV from the first supercell to the larger one in r²SCAN+rVV10. Of the first supercell's 1.03 eV, 0.12 eV is the correction for the cell's size, mostly for the ions' polarisation beyond it. The motion and its forces are only those within the cell. By the forces that set off that motion, the phonons' mean energy is 24 meV, and so the Huang–Rhys factor is 53. That makes the band 0.41 eV wide at half its height in the cold, and 0.63 eV at 300 K. The two states' parabolas cross 0.04 eV up, which is the classical barrier to capture without light. Any error in HSE06's gap passes into these energies. This capture is at the level (0/−1), 1.03 eV above the valence-band top and 1.72 eV below the conduction-band bottom. That isn't among the levels above, since the state at a charge of 0 misses being stable by 0.36 eV where it comes nearest. In that state the hole traps itself. 43% of its orbital is on one H, with 33% in all on three Te nearby. The H's 3 bonds to Mg, of 2.04 Å, lengthen by between 0.38 and 0.46 Å.", "With the Fermi level at the valence-band top, the formation energy is 2.39 eV at a charge of 0. By these runs that charge is never stable.", "H₂ is taken as no richer than at 1000 K and 1 bar, and all else is at 0 K.", "HSE06 often makes so wide a gap too narrow, by a few tenths of an eV or, in the widest, by over 2 eV, so levels may lie further from one edge or both than is given, and one just inside the true gap may be missed. The edges' error also passes into the formation energies of charged states, and of those with a shallow or localised carrier.", "The chemical potentials rest on energies at 0 K in r²SCAN+rVV10, by our DFT code, of the elements, the host and any competing phases, each relaxed within its symmetry and searched for lower magnetic states in small cells. Those phases were picked from lists of known and predicted crystals by earlier calculations and learned potentials' estimates, so one may have been missed. Unmeasured cells that seem to be only the host with a little of the guest weren't counted."], "on HSE06": ["Our DFT code then relaxed the perfect cell and four of the defect's structures in HSE06, on the same lattice but without dispersion forces. The perfect cell's atoms hardly moved. The valence-band top and the gap of 2.75 eV are HSE06's by our DFT code for the crystal's own cell, whose atoms were relaxed likewise, but on a k-mesh and with its symmetry kept. That hardly changed the gap.", "At each structure's end our DFT code searched for a lower electronic state, with the net spin free. The atoms were held in that search, so it can miss a state that is lower only once they have moved. For the states that count it found none more than 0.03 eV lower.", "With r²SCAN+rVV10, VASP also relaxed the states that are stable or nearly so in a larger supercell, of 96 atoms whose images lie 15.8 Å apart, and corrected them likewise. That changed their energies by −0.01 eV at +1, −0.09 eV at 0 and +0.02 eV at −1. HSE06 wasn't run in that cell, and its energies at those charges are given the same changes. Any other charge takes the change of the nearest one that was repeated without a trapped carrier. Where its own hole is spread and not trapped, that state takes the change of the one without it.", "As the Fermi level rises through the gap, the defect's charge goes from +1 to −1. (+1/−1) lies 1.44 eV above the valence-band top and 1.31 eV below the conduction-band bottom. It takes more than one electron at once (negative U), and there the charge 0 lies 0.57 eV higher.", "Counting from the valence-band top, the study from r²SCAN+rVV10's energies, in the same gap, has (+1/−1) at 1.39 eV.", "At a charge of +1, it has 1 Te at 1.68 Å, and one Cd atom has moved 0.8 Å away from it. At a charge of −1, it has 3 Mg at 2.05 Å.", "The defect's own relaxation in HSE06 gained 0.01 eV at +1, 0.01 eV at 0 and 0.00 eV at −1.", "From H₂ gas at 1000 K and 1 bar, whatever else that would form, H⁺ costs 0.65 eV with the Fermi level at the valence-band top.", "HSE06 often makes so wide a gap too narrow, by a few tenths of an eV or, in the widest, by over 2 eV, so levels may lie further from one edge or both than is given, and one just inside the true gap may be missed."], "on DD-RSH-CAM": ["Our DFT code then relaxed the perfect cell and four of the defect's structures in DD-RSH-CAM, on the same lattice but without dispersion forces. The perfect cell's atoms moved by up to 0.01 Å, which gained 0.00 eV, and the defect's structures were given the same moves beforehand. The valence-band top and the gap of 3.36 eV are DD-RSH-CAM's by our DFT code for the crystal's own cell, whose atoms were relaxed likewise, but on a k-mesh and with its symmetry kept. That narrowed the gap by 0.01 eV. DD-RSH-CAM's share of exact exchange falls from 100% at short range to 18% at long range, which is the inverse of the crystal's electronic permittivity, and is half way between at 0.4 Å.", "At each structure's end our DFT code searched for a lower electronic state, with the net spin free. The atoms were held in that search, so it can miss a state that is lower only once they have moved. For the states that count it found none more than 0.03 eV lower.", "With r²SCAN+rVV10, VASP also relaxed the states that are stable or nearly so in a larger supercell, of 96 atoms whose images lie 15.8 Å apart, and corrected them likewise. That changed their energies by −0.01 eV at +1, −0.09 eV at 0 and +0.02 eV at −1. DD-RSH-CAM wasn't run in that cell, and its energies at those charges are given the same changes. Any other charge takes the change of the nearest one that was repeated without a trapped carrier. Where its own hole is spread and not trapped, that state takes the change of the one without it.", "As the Fermi level rises through the gap, the defect's charge goes from +1 to −1. (+1/−1) lies 1.76 eV above the valence-band top and 1.59 eV below the conduction-band bottom. It takes more than one electron at once (negative U), and there the charge 0 lies 0.56 eV higher.", "Counting from the valence-band top, the study from r²SCAN+rVV10's energies, in HSE06's gap of 2.8 eV, has (+1/−1) at 1.39 eV. That puts (+1/−1) 1.36 eV below HSE06's conduction-band bottom.", "At a charge of +1, it has 1 Te at 1.68 Å, and one Cd atom has moved 0.8 Å away from it. At a charge of −1, it has 3 Mg at 2.05 Å.", "The defect's own relaxation in DD-RSH-CAM gained 0.02 eV at +1, 0.02 eV at 0 and 0.01 eV at −1.", "From H₂ gas at 1000 K and 1 bar, whatever else that would form, H⁺ costs 0.38 eV with the Fermi level at the valence-band top."]}, "run_times": ["HSE06 single point, with a search for lower states, in our DFT code (48 atoms): 604 s on 8 vCPUs (Intel Xeon).", "HSE06 relaxation, with a search for lower states, in our DFT code, 5 runs (48 to 49 atoms): 200 to 1,547 s each on 8 vCPUs (AMD EPYC, Intel Xeon).", "HSE06 band edges of the host in our DFT code, 2 runs (8 atoms): 14 to 18 s each on 16 vCPUs (AMD EPYC).", "HSE06 relaxation of the host's own cell in our DFT code (8 atoms): 12 s on 8 vCPUs (Intel Xeon).", "DD-RSH-CAM single point, with a search for lower states, in our DFT code (48 atoms): 723 s on 8 vCPUs (AMD EPYC).", "DD-RSH-CAM relaxation, with a search for lower states, in our DFT code, 5 runs (48 to 49 atoms): 582 to 1,775 s each on 8 vCPUs (AMD EPYC, Intel Xeon).", "DD-RSH-CAM band edges of the host in our DFT code, 2 runs (8 atoms): 34 to 38 s each on 16 vCPUs (AMD EPYC, Intel Xeon).", "DD-RSH-CAM relaxation of the host's own cell in our DFT code (8 atoms): 51 s on 8 vCPUs (Intel Xeon).", "HSE06 single point of a reference in our DFT code (2 atoms): 5 s on 8 vCPUs (AMD EPYC).", "DD-RSH-CAM single point of a reference in our DFT code (2 atoms): 7 s on 8 vCPUs (AMD EPYC).", "r²SCAN+rVV10 single point, with a search for lower states, in our DFT code, 3 runs (48 to 49 atoms): 56 to 210 s each on 8 vCPUs (AMD EPYC, Intel Xeon).", "r²SCAN+rVV10 single point of a reference in our DFT code (2 atoms): 4 s on 8 vCPUs (AMD EPYC).", "G₀W₀ of the host in our DFT code (8 atoms): 13 s on 16 vCPUs (AMD EPYC).", "G₀W₀ of a doped supercell in our DFT code, 2 runs (49 atoms): 192 to 302 s each on 16 vCPUs (AMD EPYC, Intel Xeon)."]}